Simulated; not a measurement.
{"formula": "C12H17NO7", "space_group": "C2", "property": "refractive index and optical absorption", "method": {"name": "r²SCAN+rVV10 by independent particles, moved to HSE06's gap, without excitons, local fields, phonons or spin–orbit coupling", "program": "dft", "known_error": "In our tests on three crystals of molecules or rare-gas atoms the refractive index was 6 to 9% too high, partly because their relaxed cells are denser than the measured ones."}, "notes": ["The onsets rest on HSE06's gap, which is too narrow in such crystals, and leave out excitons, which lower a real edge and so take back much of that error, or reverse it. In our two tests, that gap lay 0.3 and 0.4 eV above the measured edge of absorption.", "Coordinates of k are in the reciprocal axes of the conventional cell.", "The remaining notes are on the crystal's structure and ground state.", "In a crystal of molecules, the gap in r²SCAN+rVV10 was typically 35 to 45% narrower than by G₀W₀ in our tests."], "values": {"refractive_index_at_long_wavelengths": 1.55, "electronic_permittivity": 2.41, "refractive_index_at_589_nm": 1.56, "refractive_index_at_589_nm_by_polarisation": {"along b": 1.53, "at 17° from c": 1.57, "at 48° from a": 1.59}, "birefringence_at_long_wavelengths": 0.056, "birefringence_at_589_nm": 0.059, "abbe_number": 71, "onset_of_direct_absorption_at_1_per_μm_eV": 6.72, "onset_above_band_gap_eV": 0.17, "onset_of_direct_absorption_at_10_per_μm_eV": 7.7, "direct_absorption_at_589_nm_per_μm": 0, "efficiency_of_an_ideal_solar_cell_0.5_μm_thick_by_direct_absorption_percent": 0.0}, "structure": {"cell": {"a": 17.56, "b": 7.64, "c": 11.401, "beta": 120.61}, "sites": [["C", "4c", 0.0193, -0.0011, 0.3418], ["C", "4c", 0.0341, 0.1936, 0.3689], ["C", "4c", 0.0393, 0.4838, 0.7092], ["C", "4c", 0.0494, 0.5495, 0.3112], ["C", "4c", 0.0493, 0.2886, 0.7344], ["C", "4c", 0.0649, 0.6114, 0.9056], ["C", "4c", 0.1274, 0.4231, 0.3844], ["C", "4c", 0.1369, 0.0424, 0.751], ["C", "4c", 0.169, 0, 0.8994], ["C", "4c", 0.2051, 0.9945, 0.7132], ["C", "4c", 0.2215, 0.9814, 0.246], ["C", "4c", 0.2458, 0.4102, 0.6145], ["H", "4c", 0.0159, 0.9678, 0.2451], ["H", "4c", 0.0495, 0.2212, 0.473], ["H", "4c", 0.0516, 0.5215, 0.6281], ["H", "4c", 0.0631, 0.6245, 0.1357], ["H", "4c", 0.0589, 0.2642, 0.8362], ["H", "4c", 0.0697, 0.6713, 0.3691], ["H", "4c", 0.0733, 0.9249, 0.423], ["H", "4c", 0.1183, 0.0169, 0.9266], ["H", "4c", 0.1835, 0.8816, 0.1703], ["H", "4c", 0.179, 0.4524, 0.3612], ["H", "4c", 0.1848, 0.0436, 0.6116], ["H", "4c", 0.1906, 0.8641, 0.9198], ["H", "4c", 0.2112, 0.8525, 0.7133], ["H", "4c", 0.2252, 0.0838, 0.9645], ["H", "4c", 0.1771, 0.09, 0.2326], ["H", "4c", 0.225, 0.5279, 0.7674], ["H", "4c", 0.2314, 0.5513, 0.2129], ["O", "4c", 0.0588, 0.9483, 0.6588], ["O", "4c", 0.1062, 0.2471, 0.353], ["O", "4c", 0.1042, 0.5722, 0.8328], ["O", "4c", 0.1073, 0.6655, 0.0224], ["O", "4c", 0.1221, 0.2271, 0.7256], ["O", "4c", 0.1609, 0.4591, 0.5264], ["O", "4c", 0.2114, 0.8235, 0.42], ["N", "4c", 0.0228, 0.5803, 0.1699]], "relaxed_in": "r²SCAN+rVV10", "starting_structure": "a measured one from the Crystallography Open Database"}, "ground_state": {"method": "r²SCAN+rVV10", "program": "dft", "energy_above_hull_meV_per_atom": 209, "magnetic_order": "none"}, "notes_on_the_results": {"notes": ["Every transition is moved up by 1.27 eV, which makes the least direct gap 6.57 eV, as in HSE06. The band gap in HSE06 is 6.54 eV, and without phonons nothing is absorbed between the two.", "The transition across r²SCAN+rVV10's least direct gap, at the zone-boundary point k = (1, 0, 0), is weak: its Kane energy 2|p|²/m is 0.03 eV, as a mean over polarisations. That is summed over the 2 transitions within about 0.03 eV of the lowest. The first transition at that point whose mean Kane energy is 1 eV or more lies 1.28 eV higher.", "Some polarisation reaches 1 per μm at 6.68 eV, and at 7.10 eV all of them do, a spread of 0.42 eV. The first polarisation lies along a and the last along b, 90° apart. In between, the strongest absorption falls back to 0.14 per μm, at 6.91 eV.", "Up to 14 eV, the mean ε₂, smoothed by 0.1 eV, has peaks of 0.91 at 7.8 eV and 1.7 at 8.5 eV.", "The remaining notes are on the crystal's structure and ground state.", "Its volume ends 5% smaller than in the measured structure from which it began. The calculation leaves out thermal and zero-point expansion."]}, "run_times": {"this_property": ["HSE06 single point with band energies (74 atoms, 12 k-points, bands at 4 k-points): 68 s on 32 vCPUs (AMD EPYC).", "r²SCAN+rVV10 single point with independent-particle optics (74 atoms, 30 k-points, 279 bands, k·p interpolation between the k-points): 44 s on 16 vCPUs (AMD EPYC).", "r²SCAN+rVV10 single point with independent-particle optics (74 atoms, 30 k-points, 1 k-point for the optics, 115 empty bands): 75 s on 16 vCPUs (Intel Xeon).", "Together these used 68 vCPU-minutes."]}}